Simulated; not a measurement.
{"formula": "AgCuGa2O4", "space_group": "P-6m2", "property": "Pockels effect", "method": {"name": "r²SCAN perturbation theory for χ⁽²⁾, the Raman tensors, the Born charges and the vibrations at Γ, in a clamped cell at 0 K and at low optical frequency", "program": "The DFT code, with our own scripts for combining those by Veithen, Gonze and Ghosez's formula", "known_error": "In our tests on three crystals whose gaps in r²SCAN are under 1.5 eV, CdSe's r was 0.9 times the measured one, GaAs's 1.4 times, and CuCl's had the wrong sign."}, "notes": ["r is in Voigt's notation, with x along a and z along c. Symmetry gives the entries that aren't listed, and all change sign in the inverted crystal.", "Each largest value is over all polarisations of the light and directions of the field. The field's sense, which isn't given, is the one that makes r positive, and its parts' signs follow that.", "A field E changes the refractive index n by −n³rE/2.", "Where copper's 3d shell is filled, it lies too high in r²SCAN, which tends to make the gap far too narrow, so the electrons' response may be several times too large.", "The remaining notes are on the crystal's structure and ground state.", "r²SCAN binds monovalent Cu in oxides too weakly against divalent Cu and the metal, by about 0.1 eV for each Cu atom in our test against measurement. So it makes Cu₂O unstable against CuO and Cu, though the real one is stable.", "r²SCAN puts Cu's and Ag's filled d levels too high, so such a compound's gap is typically 0.8 to 1.5 eV too narrow, and can close."], "structure": {"cell": {"a": 2.976, "c": 11.923}, "sites": [["Ag", "1a", 0, 0, 0], ["Cu", "1d", "1/3", "2/3", 0.5], ["Ga", "2i", "2/3", "1/3", 0.2605], ["O", "2g", 0, 0, 0.1763], ["O", "2h", "1/3", "2/3", 0.3449]], "relaxed_in": "r²SCAN", "starting_structure": "a calculated one from the Open Quantum Materials Database"}, "values": {"largest_r_pm_per_V": 0.22, "largest_n3r_pm_per_V": 3.12, "largest_n3r_over_the_permittivity_along_the_field_pm_per_V": 0.27, "of_the_largest_r": {"light_polarised": "along a", "field": "at θ = 90° from z and φ = 90° from x", "electrons_part_pm_per_V": 0.3, "ions_part_pm_per_V": -0.08, "clamped_permittivity_along_the_field": 11.6, "vibrations_that_give_most": [{"frequency_cm-1": 372, "part_pm_per_V": -0.07, "kinetic_energy": "81% on O and 19% on Ga"}, {"frequency_cm-1": 66, "part_pm_per_V": -0.04, "kinetic_energy": "70% on Ag, 13% on Cu and 12% on Ga"}, {"frequency_cm-1": 387, "part_pm_per_V": 0.03, "kinetic_energy": "93% on O"}]}, "r_pm_per_V": {"r22": -0.22}, "electrons_parts_pm_per_V": {"r22": -0.3}, "ions_parts_pm_per_V": {"r22": 0.08}, "refractive_indices_for_light_polarised": {"across c": 2.418, "along c": 2.227}}, "ground_state": {"method": "r²SCAN", "program": "dft", "energy_above_hull_meV_per_atom": 31, "magnetic_order": "none"}, "notes_on_the_results": {"notes": ["The electrons' response keeps r²SCAN's own gap, which is about 0.6 eV on its k-mesh, though a mesh can miss the band edges. The cell is clamped, as above its acoustic resonances, so the part that a piezoelectric strain adds is left out.", "The product n³r is largest for about the same light and field as r.", "The ratio of n³r to the clamped permittivity along the field is largest for about the same light and field as r."]}, "run_times": {"this_property": ["r²SCAN DFPT Raman tensors and χ⁽²⁾ with their ground state (8 atoms, 128 k-points, 784-point k-mesh for the field's response in a reduced basis): 13 min on 16 vCPUs (Intel Xeon).", "r²SCAN DFPT Γ-point phonons, permittivity and Born charges with their ground state (8 atoms, 363 k-points, 576-point k-mesh for the field's response in a reduced basis): 3.3 min on 16 vCPUs (Intel Xeon).", "Together these used 4.3 vCPU-hours."]}}